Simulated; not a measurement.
{"formula": "Na2Ru(NO)(NO2)4(OH)·2H2O", "space_group": "C2/m", "property": "elastic stiffness", "method": {"name": "r²SCAN, from the stresses under small strains with the atoms relaxed, at 0 K", "program": "dft", "known_error": "In our tests of r²SCAN on semiconductors and insulators without moments, the bulk modulus was typically 6% from the measured one (167 crystals), and the shear modulus 4%, mostly too high (57)."}, "notes": ["The remaining notes are on the crystal's structure and ground state.", "The gap in r²SCAN is typically 20 to 30% too narrow, by our tests."], "caution": "Some of these results are doubtful; see the notes after them.", "values": {"bulk_modulus_GPa": null, "shear_modulus_GPa": null, "young_modulus_GPa": null, "poisson_ratio": null, "elastically_stable": null, "elastic_constants_GPa": null, "density_g_per_cm3": 2.37}, "structure": {"cell": {"a": 12.622, "b": 14.349, "c": 7.517, "beta": 121.33}, "sites": [["Na", "4e", 0.25, 0.25, 0], ["Na", "4g", 0, 0.1086, 0], ["Ru", "4i", 0.2654, 0, 0.5031], ["N", "4i", 0.4245, 0, 0.689], ["N", "8j", 0.2142, 0.3946, 0.6706], ["N", "8j", 0.2306, 0.1029, 0.6655], ["H", "4i", 0.0418, 0, 0.3621], ["H", "8j", 0.0163, 0.2093, 0.686], ["H", "8j", 0.0428, 0.2794, 0.2364], ["O", "4i", 0.0881, 0, 0.2919], ["O", "4i", 0.4723, 0, 0.1859], ["O", "8j", 0.0173, 0.2294, 0.8094], ["O", "8j", 0.1268, 0.1077, 0.6418], ["O", "8j", 0.1326, 0.3359, 0.5796], ["O", "8j", 0.1859, 0.3432, 0.2135], ["O", "8j", 0.2164, 0.1087, 0.1374]], "relaxed_in": "r²SCAN", "starting_structure": "a measured one from the Crystallography Open Database"}, "ground_state": {"method": "r²SCAN", "program": "dft", "energy_above_hull_meV_per_atom": 85, "magnetic_order": "none"}, "notes_on_the_results": {"notes": ["A strain of about 1% moves atoms by up to 0.32 Å, too far for the stresses to be taken as linear in it, so there are no reliable elastic constants. The crystal is very soft along that motion, or unstable. Atoms of the site H2, counting that element's sites in the structure's order, move furthest, one of them roughly along b, under the strain ε₅ = +1.5%, ε₆ = −1.5% (x along a and y in the plane of a and b).", "A linear fit to the stresses all the same gives, in GPa, C₁₁ = 20.7, C₁₂ = 10.4, C₁₃ = 10.3, C₂₂ = 35.9, C₂₃ = 19.4, C₃₃ = 30.1, C₄₄ = 10.4, C₅₅ = 8.3, C₆₆ = 2.1, C₁₅ = −0.3, C₂₅ = −3.3, C₃₅ = −1.3, C₄₆ = −1.3 (atoms relaxed under strains of about 1%, x along a and y in the plane of a and b). Hill's mean of those gives a bulk modulus of 17.5 GPa and a shear modulus of 6.1 GPa. These numbers may be far off, and don't count as results."]}, "run_times": {"this_property": ["r²SCAN relaxation in a fixed cell for the elastic constants, 8 runs (50 atoms, 36 k-points): from 31 s to 97 s (both of those: 10 steps) on 16 vCPUs, summing to 8.6 min."]}}